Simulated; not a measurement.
{"formula": "Ba2SrZn2P4", "space_group": "C2/m", "property": "effective masses", "method": {"name": "r²SCAN+rVV10 without spin–orbit coupling or phonons, as the bare bands' conductivity masses, averaged over each edge's carriers at 300 K", "program": "The DFT code and BoltzTraP2 26.3.1", "known_error": "Our tests don't cover masses that fail their checks, or that are from a gap under 0.1 eV."}, "caution": "Some of these results are doubtful; see the notes after them.", "values": {"electron_mass_mₑ": null, "hole_mass_mₑ": null}, "structure": {"cell": {"a": 16.114, "b": 4.354, "c": 6.77, "beta": 112.12}, "sites": [["Ba", "4i", 0.1451, 0, 0.5799], ["Sr", "2a", 0, 0, 0], ["Zn", "4i", 0.3314, 0, 0.0373], ["P", "4i", 0.2023, 0, 0.1554], ["P", "4i", 0.4882, 0, 0.3244]], "relaxed_in": "r²SCAN+rVV10", "starting_structure": "a calculated one, made by putting other elements into a structure from the Materials Project or the Crystallography Open Database and relaxing it with the learned potential PET-OMat"}, "ground_state": {"method": "r²SCAN+rVV10", "program": "dft", "energy_above_hull_meV_per_atom": 2, "magnetic_order": "none"}, "notes_on_the_results": {"notes": ["Carrier masses, by BoltzTraP2 on the DFT code's bands in r²SCAN+rVV10 without spin–orbit coupling, whose gap is 0.05 eV. They are averaged over the carriers in all of a band edge's valleys at 300 K, with one relaxation time. Below, k is in the reciprocal axes of the conventional cell. The figures in these notes are only a guide, and aren't given as values.", "Electrons, whose edge lies at the zone-boundary point k = (0, 0, 0.5): 0.23 mₑ at 5° from c, 0.34 along b and 3.14 at 5° from the normal to the bc plane, with a harmonic mean of 0.39. Their density-of-states mass, with all bands and valleys, is 0.59 mₑ. At the edge's own wavevector, the next band lies 1.22 eV higher. Among the states within 0.1 eV of the edge, that vertical distance falls to about 0.77 eV.", "Holes, whose edge lies at the zone-boundary point k = (1, 0, −0.5): 0.23 mₑ along b, 0.44 at 7° from c and 7.40 at 7° from the normal to the bc plane, with a harmonic mean of 0.45. Their density-of-states mass, with all bands and valleys, is 0.95 mₑ. At the edge's own wavevector, the next band lies 1.11 eV lower. Among the states within 0.1 eV of the edge, that vertical distance falls to about 0.44 eV.", "With a gap under 0.1 eV the masses are unsure, since a slight error in the levels could close it, or change a light mass greatly.", "The remaining notes are on the crystal's structure and ground state.", "In r²SCAN+rVV10, a gap as narrow as this crystal's is often half the real one, or less."]}, "run_times": {"this_property": ["r²SCAN+rVV10 single point with band energies, 6 runs (9 atoms, 243 k-points): from 9 s (bands at 72 k-points) to 14 s (bands at 320 k-points) on 16 vCPUs (AMD EPYC), summing to 66 s.", "BoltzTraP2, band interpolation and Boltzmann transport (9 atoms, 2 bands, 578 irreducible k-points): 21 s on 4 vCPUs (AMD EPYC).", "Together these used 19 vCPU-minutes."]}}